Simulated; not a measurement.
{"formula": "ZnInGaSe2S2", "space_group": "P1", "property": "second-order optical susceptibility", "method": {"name": "r²SCAN perturbation theory to third order, for the electrons at low frequency with the ions held", "program": "The DFT code, with our own scripts for the figures over directions", "known_error": "In our tests on 17 crystals with gaps over 1.5 eV in r²SCAN, a main entry was typically 15% from the one measured with infrared light and at worst 3 times it, in NaNO₂, and small entries were far rougher."}, "notes": ["The response has local fields but no excitons, and keeps r²SCAN's own gap, which is about 2.0 eV on its k-mesh, though a mesh can miss the band edges.", "d is half of χ⁽²⁾, in Voigt's notation with x along a, y along b and z normal to both. Symmetry, and Kleinman's at low frequency, gives the entries that aren't listed, and all change sign in the inverted crystal.", "A powder's d is Kurtz and Perry's root mean square over orientations, which ignores phase matching. The largest d is a size, without its sign.", "Miller's ratio is the powder's d over the cube of the mean linear susceptibility.", "The remaining notes are on the crystal's structure and ground state.", "The gap in r²SCAN is typically 20 to 30% too narrow, by our tests."], "caution": "Some of these results are doubtful; see the notes after them.", "values": {"powder_d_pm_per_V": 21.6, "largest_d_with_pump_and_harmonic_polarised_alike_pm_per_V": 30.5, "light_polarised_for_that_d": "at θ = 55° from z and φ = 142° from x", "d_pm_per_V": {"d14": 25.1, "d31": -3.77, "d32": 2.9, "d23": 2.85, "d16": -2.25, "d11": 2.03, "d13": 1.66, "d12": -1.37, "d22": 1.21, "d33": -1.09}, "refractive_indices_for_light_polarised": {"at θ = 79° from z and φ = 173° from x": 2.439, "at θ = 73° from z and φ = 80° from x": 2.457, "at θ = 20° from z and φ = −65° from x": 2.472}, "miller_ratio_pm_per_V": 0.169}, "structure": {"cell": {"a": 5.621, "b": 5.655, "c": 6.658, "alpha": 114.23, "beta": 114.99, "gamma": 89.98}, "sites": [["Zn", "1a", 0, 0, 0], ["In", "1a", 0.5017, 0.485, 0.0029], ["Ga", "1a", 0.7406, 0.2396, 0.5015], ["Se", "1a", 0.105, 0.6188, 0.7211], ["Se", "1a", 0.9079, 0.8836, 0.2812], ["S", "1a", 0.3746, 0.3548, 0.2643], ["S", "1a", 0.6311, 0.1052, 0.7382]], "relaxed_in": "r²SCAN", "starting_structure": "a calculated one from the Open Quantum Materials Database"}, "ground_state": {"method": "r²SCAN", "program": "dft", "energy_above_hull_meV_per_atom": 18, "magnetic_order": "none"}, "notes_on_the_results": {"notes": ["The k-points, the basis and the real-space grids leave an error of up to about 9% of the largest entry of χ⁽²⁾. That is the program's own bound, whose part from the k-points was 2 to 25 times the true error in our tests."]}, "run_times": {"this_property": ["r²SCAN DFPT Raman tensors and χ⁽²⁾ with their ground state (7 atoms, 4×4×4 k-mesh, 6×6×6 k-mesh for the field's response in a reduced basis): 15 min on 16 vCPUs (AMD EPYC)."]}}